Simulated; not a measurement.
{"step": "Ru(dmpd)2* + O* → Ru(dmpd)* + CH3C(CH2)CHC(CH2)(CH3)O*", "covered_by": "O*, 10 in the cell, or 5.9 a nm²", "abbreviations": {"dmpd": "2,4-dimethylpentadienyl, C7H11"}, "face": "Ru(10-15)", "about": "Part of a network of reactions for the thermal atomic layer deposition of Ru on itself. The slab was cut from the crystal at rev-vdW-DF2's lattice (a = 2.711, c = 4.276 Å), and is 7.2 Å thick, with its lowest 50% of atoms held. It has narrow (0001) terraces, between steps of both close-packed sorts. In rev-vdW-DF2's tests of this slab with Cl, CO and an adatom, a finer k-mesh than the energies' moved an energy of adsorption by up to 0.01 eV (0.6%), a wider cell (where the site was the same) by 0.01 eV (0.6%), and more held layers by 0.13 eV (7.0%), where the percentages are of those energies' mean size.", "method": "Plane-wave PAW DFT in our DFT code. rev-vdW-DF2 made the structures and vibrations, from starts that learned potentials proposed, and r²SCAN+rVV10, optB88-vdW and RPBE are single points on those structures. optB88-vdW is close kin to rev-vdW-DF2, so their agreement shows little. RPBE has no dispersion, so it binds large fragments too weakly, to the slab and to each other. A star marks what is adsorbed. Energies are electronic, with no zero-point energy unless they say so. PET-MAD ran with D3 dispersion. The slab is Ru100, with its lowest 50 atoms held, in a cell of 1.69 nm² by 25 Å, with a dipole correction. Its k-mesh is 2×2 shifted for structures and 2×2 shifted for energies, which are extrapolated from a Gaussian smearing of 0.2 eV. Each energy had a search for lower electronic states. rev-vdW-DF2's also tested for a magnet, and the other methods have spin only where it found one. In a bond or a structure the slab's atoms are marked (s) and the layer's (l), and z is from the slab's highest atom under the layer alone. Atoms count as bonded within 1.22 times the sum of their covalent radii plus 0.1 Å, and hollows of different stacking aren't told apart. Wavenumbers are with the slab held still, so by the reduced mass the stretch of a bond to one of its atoms is too low, by up to about half where that atom is much the lighter. The layer is held still too, so the stretch of a heavy atom's bond to one of its light atoms can be several times too low. The layer's copies are spectators, and whatever the equation names is added to them. Every structure has that same count, which stay whole on the slab but are arranged anew, and its energy is taken against the layer alone, as its own search arranged it, which needn't be the lowest way. What is added can squeeze the spectators into the rest of a small cell, which can cost more than on a wide face at this coverage. Only a metal atom that is added, bare or in a complex, may bond to spectators, and not if one of its ligands is their like. Any other bond to one counts as another species, and so as another step. Whether such a layer would form, or last at a process's temperature, isn't tested here. Each reactant and product is at its lowest found, in a cell of its own with the whole layer. But Ru(dmpd)2* was sought by landing the free molecule, so a lower form may lie behind a barrier. A path may pass through such a form, and the values still count from the given one.", "the_layer_alone_in_rev-vdW-DF2": {"copies_by_their_bonds": {"O to 3 Ru": 8, "O to 2 Ru": 2}}, "search": "The learned potential PET-MAD began 64 scans, tried tops in 80 further arrangements of the spectators, and refined the lowest. DFT tried 1 of its lowest paths, and a lower one may exist. Moves between sites, of the spectators too, are taken to be faster than the step.", "known_errors": ["Against 15 barriers of small molecules on Ru, Rh, Ir and NiAl, derived from measurements (three are those of functionals that match molecular beams, one of them RPBE), the mean absolute error was 0.41 eV (46% of the mean size) in rev-vdW-DF2, 0.50 (55%) in r²SCAN+rVV10, 0.35 (39%) in optB88-vdW and 0.16 (18%) in RPBE. On average rev-vdW-DF2 put the 7 from the gas 0.56 eV (77%) too low, the 5 splittings on the surface 0.29 eV (31%) too low and the 3 recombinations 0.28 eV (22%) too high. In rev-vdW-DF2, 29 differences between them of over 0.2 eV (0.87 on average) were 58% off, and 86% had the right sign. So rev-vdW-DF2 missed our pass mark (0.2 eV and 25%, with differences under 50% off and 85% right in sign). RPBE met it. Trends between faces are barely tested. No measured case had a halogen, a precursor or a large ligand, or was on Mo or a silicide.", "In all 26 whole reactions that were checked against tabulated enthalpies (of metal halides, carbonyls and RuO₄), all four methods put the way from the gaseous precursor to the film too far uphill, by a mean 1.6 to 1.9 eV a molecule (47% to 57% of the mean size). Their spread doesn't show this error, and how it's shared among the steps is unknown.", "That check is of clean faces. Among spectators only two values were checked, water's binding among O on Ru and CO's barrier to burning among O on Rh (with 0.44 of a layer, against the measured 0.5), and the mean absolute error was 0.18 eV (20% of the mean size) in rev-vdW-DF2, 0.33 (37%) in r²SCAN+rVV10, 0.18 (21%) in optB88-vdW and 0.27 (30%) in RPBE. These are too few for a pass.", "A lower arrangement may exist. A fragment that is no step's reactant has seldom had such a start.", "Of 161 random states and tops on covered faces, a search twice as long from another seed found one lower by over 0.1 eV for 29 (18%), by 1.12 eV at most, and only a higher one for 25. It found one for 1 of the 2 that had none.", "In 14 random cases with no spin in the narrower cells, VASP's r²SCAN+rVV10 gave the saddles' heights over their two ends within 0.008 eV of this program's on average (1.0% of their mean size), and 0.04 eV at worst."], "outcome": "The top is a saddle that was converged on DFT's forces, with a negative curvature along its mode. DFT relaxations from its two sides gave the structures before and after it. Those could stop at 0.05 eV/Å, so either may be a shelf and no true minimum. It's the highest point of a path of several stages, not all of which DFT followed. ", "top_above_the_reactants_eV": {"covered": {"rev-vdW-DF2": 1.51, "r²SCAN+rVV10": 1.63, "optB88-vdW": 1.3, "RPBE": 0.87, "range": "0.76 eV, 57% of their mean size (0.33 eV without RPBE)"}}, "rates": {"about": "By transition-state theory, at kT/h over the highest in free energy of the top and the two sides, with no tunnelling, diffusion or count of equivalent paths. Where two fragments meet, a constant is per site, and is to be multiplied by both coverages. The adsorbate's atoms vibrate harmonically on a rigid slab, with imaginary modes and those under 50 cm⁻¹ raised to that, which understates the entropy of what is loosely bound. They leave out the layer's own vibrations and the entropy of its arrangements. The products apart have no energy here, so no rise to them is counted.", "°C": [200, 300, 400], "forward": {"rev-vdW-DF2_zero_point_change_to_the_top_eV": 0.02, "rev-vdW-DF2_prefactor_over_the_top_at_300_°C_per_s": "2.8e+14", "log10_rate_constant_per_s": {"rev-vdW-DF2": [-1.9, 1.0, 3.1], "r²SCAN+rVV10": [-3.1, 0.0, 2.2], "optB88-vdW": [0.3, 2.9, 4.6], "RPBE": [4.9, 6.7, 7.9], "range": [8.0, 6.7, 5.7], "range_without_RPBE": [3.4, 2.9, 2.4]}}}, "in_rev-vdW-DF2": {"apart": {"Ru(dmpd)2*": "Ru to 5 Ru; H to 1 Ru; C to 1 Ru (×5); C to 2 Ru", "O*": "O to 3 Ru"}, "along_the_path": {"before": {"eV_against_the_top_on_the_structures_mesh": -0.41, "parting_Ru1–C20_Å": 2.21, "forming_C23–O38_Å": 3.44, "bonded": "Ru to 5 Ru; C to 1 Ru (×4); C to 2 Ru; O to 3 Ru"}, "top": {"eV_against_the_top_on_the_structures_mesh": 0.0, "parting_Ru1–C20_Å": 2.45, "forming_C23–O38_Å": 3.75, "bonded": "Ru to 5 Ru; C to 1 Ru (×4); O to 3 Ru"}, "after": {"eV_against_the_top_on_the_structures_mesh": -0.17, "parting_Ru1–C20_Å": 2.77, "forming_C23–O38_Å": 4.03, "bonded": "Ru to 5 Ru; C to 1 Ru (×2); C to 2 Ru (×2); O to 4 Ru"}}, "at_the_top": {"bonds_to_the_slab_Å": {"Ru1–Ru(s)": [2.62, 2.65, 2.66, 2.83, 3.01], "C10–Ru(s)": [2.18], "C12–Ru(s)": [2.4], "C13–Ru(s)": [2.17], "C31–Ru(s)": [2.24], "O38–Ru(s)": [1.98, 2.02, 2.26]}, "own_bonds_Å": {"Ru1–C2": 2.15, "Ru1–C5": 2.17, "C2–C5": 1.43, "C5–C6": 1.5, "C5–C10": 1.49, "C10–C12": 1.46, "C12–C13": 1.42, "C12–C16": 1.51, "Ru1–C20": 2.45, "C20–C23": 1.37, "C23–C24": 1.5, "C23–C28": 1.47, "C28–C30": 1.37, "C30–C31": 1.47, "C30–C34": 1.51}, "bader_charge_e": -0.89, "bader_charges_e": {"Ru1": 0.3, "C2": -0.19, "C5": -0.08, "C6": 0.04, "C10": -0.15, "C12": -0.07, "C13": -0.14, "C16": 0.02, "C20": -0.17, "C23": -0.02, "C24": 0.03, "C28": -0.09, "C30": -0.02, "C31": -0.24, "C34": 0.0, "O38": -0.92}, "work_function_eV": {"the_layer_alone": 5.87, "with_it": 4.51}, "wavenumbers_cm-1": "86i 63i 51 60 73 84 89 111 120 131 136 143 167 187 192 205 227 229 241 252 269 277 287 303 329 354 362 371 391 396 425 444 450 467 486 493 499 567 578 588 677 700 717 779 782 796 806 832 864 872 895 926 934 955 959 965 973 985 991 996 1001 1002 1015 1025 1029 1073 1169 1170 1220 1243 1297 1320 1333 1341 1343 1351 1357 1358 1360 1402 1405 1413 1418 1419 1423 1423 1436 1442 1450 1452 1517 1531 2771 2911 2915 2923 2926 2953 2961 2983 2986 2989 2991 2997 3007 3015 3016 3033 3035 3038 3044 3058 3086 3123", "to_the_nearest_spectators_Å": ["H33–O(l) 2.08", "H32–O(l) 2.19", "H4–O(l) 2.53"]}}, "notes": ["Ru(dmpd)2* is bound differently on the clean face (Ru to 5 Ru; C to 1 Ru (×6); H to 1 Ru (×2); C to 2 Ru), so the two faces' values are of unlike states.", "Some of the clean face's values are from a cell of another width.", "The clean face's top is no saddle."], "doubts": ["Some of these results are doubtful; see the notes after them."], "notes_on_the_results": {"doubts": ["In rev-vdW-DF2 1 of 4 starts of Ru(dmpd)2* on the clean face didn't stay as they were. The lowest of those became Ru(CH3C(CH)CHC(CH2)CH3)(dmpd)* + H*, 0.27 eV below the given state, which may be short-lived."]}, "run_times": ["a search for a fragment's layers with the learned potential PET-MAD (140 atoms): 4,876 s on 16 vCPUs (AMD EPYC).", "anneals by molecular dynamics, and relaxations with a learned potential, and not DFT (110 atoms): 48 s on one shared H100.", "relaxations with a learned potential, and not DFT (110 atoms): 1 s on one shared H100.", "rev-vdW-DF2 relaxation of a slab in our DFT code, 5 runs (110 atoms): 116 to 188 s each on 16 vCPUs (AMD EPYC).", "rev-vdW-DF2 single point on a slab in our DFT code, with a search for lower electronic states, 4 runs (110 to 148 atoms): 81 to 1,534 s each on 16 vCPUs (AMD EPYC, Intel Xeon).", "a search for a fragment's poses with the learned potential PET-MAD (137 atoms): 2,494 s on 16 vCPUs (Intel Xeon).", "a search for a step's saddles with the learned potential PET-MAD, 2 runs (138 to 148 atoms): 4,812 to 7,186 s each on 16 vCPUs (AMD EPYC).", "a search for a fragment's poses among spectators with the learned potential PET-MAD (147 atoms): 1,916 s on 16 vCPUs (AMD EPYC).", "rev-vdW-DF2 search for a saddle and its ends in our DFT code, with the learned potential PET-MAD choosing the steps (148 atoms): 1,854 s on 16 vCPUs (Intel Xeon).", "r²SCAN+rVV10 single point on a slab in our DFT code, with a search for lower electronic states, 2 runs (110 to 148 atoms): 335 to 985 s each on 16 vCPUs (AMD EPYC, Intel Xeon).", "optB88-vdW single point on a slab in our DFT code, with a search for lower electronic states, 2 runs (110 to 148 atoms): 90 to 96 s each on 16 vCPUs (AMD EPYC).", "RPBE single point on a slab in our DFT code, with a search for lower electronic states, 2 runs (110 to 148 atoms): 61 to 135 s each on 16 vCPUs (AMD EPYC, Intel Xeon).", "rev-vdW-DF2 force constants of an adsorbate by finite differences in our DFT code, 7 runs (148 atoms): 1,059 to 3,409 s each on 16 vCPUs (AMD EPYC, Intel Xeon)."]}